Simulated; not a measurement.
{"formula": "BaMg2Hf2O7", "space_group": "I4/mmm", "property": "Seebeck coefficient against doping and temperature", "of": {"carriers": "electrons"}, "method": {"name": "Boltzmann equation at a constant relaxation time, on HSE06's bands with spin–orbit coupling, as our own script fitted them to its levels and r²SCAN's", "program": "The DFT code and BoltzTraP2 26.3.1", "known_error": "In our only tests with gaps over 1 eV in r²SCAN, on three oxides and TiCoSb, whose gaps reach 2.2 eV, it fell short of all 14 measured coefficients, typically by a third. Our checks add no k-points between the lines that a note describes, so a value can occasionally be off by several times what they show, above all where many bands cross near an edge, as in a supercell."}, "notes": ["Each mass is that of one parabolic band with as many electrons and the same conductivity or Seebeck coefficient.", "While one sign of carrier conducts, the coefficient depends on how the relaxation time changes with energy, and not on its length. The second set of values has scattering in proportion to the density of states, which in doped crystals missed measurements by more, nearly always falling short, and sometimes had the wrong sign.", "Doping only moves the Fermi level in the static crystal's bands, which is crude at 10²¹ per cm³. Phonon drag and polarons are left out, and whether the crystal can be so doped or so heated isn't calculated.", "The remaining notes are on the crystal's structure and ground state.", "The gap in r²SCAN is typically 20 to 30% too narrow, by our tests."], "caution": "Some of these results are doubtful; see the notes after them.", "structure": {"cell": {"a": 4.163, "c": 17.52}, "sites": [["Ba", "2a", 0, 0, 0], ["Mg", "4d", 0, 0.5, 0.25], ["Hf", "4e", 0, 0, 0.3823], ["O", "2b", 0, 0, 0.5], ["O", "4e", 0, 0, 0.2631], ["O", "8g", 0, 0.5, 0.1223]], "relaxed_in": "r²SCAN", "starting_structure": "a calculated one from the Alexandria database"}, "values": {"net_doping_per_cm3": [1e+18, 1e+19, 1e+20, 1e+21], "seebeck_coefficient_microvolt_per_K": {"300 K": [-521, -325, -143, -36], "600 K": [-608, -410, -219, -80], "900 K": [-667, -469, -276, -122]}, "seebeck_coefficient_with_scattering_by_density_of_states_microvolt_per_K": {"300 K": [-476, -281, -106, -3], "600 K": [-559, -361, -171, -25], "900 K": [-607, -409, -215, -54]}, "seebeck_coefficient_by_axis_microvolt_per_K": {"a": {"300 K": [-518, -322, -139, -35], "600 K": [-603, -406, -214, -80], "900 K": [-663, -465, -272, -124]}, "c": {"300 K": [-649, -451, -241, -45], "600 K": [-696, -497, -291, -82], "900 K": [-716, -517, -316, -109]}}, "conductivity_over_relaxation_time_1e18_per_ohm_m_s": {"300 K": [0.045, 0.45, 4.3, 30], "600 K": [0.04, 0.4, 3.9, 30], "900 K": [0.036, 0.36, 3.5, 29]}, "conductivity_over_relaxation_time_by_axis_1e18_per_ohm_m_s": {"a": {"300 K": [0.067, 0.66, 6.2, 40], "600 K": [0.057, 0.57, 5.5, 39], "900 K": [0.05, 0.5, 4.8, 39]}, "c": {"300 K": [0.003, 0.031, 0.48, 12], "600 K": [0.0066, 0.067, 0.76, 10], "900 K": [0.0081, 0.081, 0.85, 9.1]}}, "fermi_level_above_the_conduction_band_bottom_eV": {"300 K": [-0.09, -0.03, 0.05, 0.26], "600 K": [-0.24, -0.12, 0.01, 0.24], "900 K": [-0.42, -0.24, -0.05, 0.22]}, "conductivity_mass_in_electron_masses": {"300 K": [0.62, 0.62, 0.66, 0.93], "600 K": [0.7, 0.7, 0.72, 0.95], "900 K": [0.78, 0.79, 0.81, 0.98]}, "seebeck_mass_in_electron_masses": {"300 K": [1.2, 1.2, 1.2, 1.2], "600 K": [1.2, 1.2, 1.2, 1.4], "900 K": [1.3, 1.3, 1.3, 1.5]}, "highest_power_factor_over_relaxation_time_1e10_W_per_m_K2_s": {"300 K": 8.7, "600 K": 21, "900 K": 43}, "doping_at_that_power_factor_per_cm3": {"300 K": 1e+20, "600 K": 2e+20, "900 K": 1e+21}, "seebeck_coefficient_at_that_power_factor_microvolt_per_K": {"300 K": -145, "600 K": -153, "900 K": -122}, "gap_of_these_bands_eV": 5.2}, "ground_state": {"method": "r²SCAN", "program": "dft", "energy_above_hull_meV_per_atom": 54, "magnetic_order": "none"}, "notes_on_the_results": {"notes": ["The bands are r²SCAN's, corrected by a fit to HSE06's own levels at 36 k-points. Near the edges the fit misses a point that is left out of it by about 5 meV, on average.", "The bands have a gap of 5.20 eV, against a gap of 4.16 eV in r²SCAN with spin–orbit coupling.", "Within 0.3 eV of their bottom, the conduction bands have minima at Γ (one valley), at the zone-boundary point k = (0, 0, 1) (one valley, 0.05 eV higher) and at the zone-boundary point k = (0, 0, 1) (one valley, 0.29 eV higher). Here k is in the reciprocal axes of the conventional cell. Valleys with a barrier of under 15 meV between them count as one. Where two bands cross, the interpolation can make the crossing look like a valley.", "The sums count the calculated bands' states within 1.2 eV of the band edges, with BoltzTraP2's limit on the Fermi function's argument (fd._FD_XMAX) set to 60. For the second set, our script finds the mean squared velocity at each energy in bins of 0.005 meV, on up to eight randomly shifted k-meshes.", "BoltzTraP2 interpolated the bands from 284 k-points that symmetry leaves distinct, and misses further points near the edges by about 1 meV. The crystal's lattice planes lie up to 8.8 Å apart, so each k-point near a band edge was put on a line of 12 across the zone, at right angles to those planes. As a check, the sums were repeated with lines of half as many, and with a Fourier series that is smoother from one line to the next, each time with other random shifts. That changes the given tables of Seebeck coefficients and conductivities by 1% or less, with a coefficient's size taken as at least 86 μV/K and at most 500.", "The values without an axis are for grains of all orientations side by side. It can conduct under 5% as well along c as it does at best, so the coefficient there is of little use.", "The highest power factor is sought among the dopings of 10¹⁷ to 10²¹ per cm³ that give the coefficient the carriers' own sign, and leave the Fermi level within 0.5 eV of the gap. At 900 K it is still rising at one of those limits."]}, "run_times": {"this_property": ["r²SCAN+SOC single point with band energies, 4 runs (12 atoms, 64 k-points): from 19 s (bands at 30 k-points) to 27 s (bands at 59 k-points) on 16 vCPUs (Intel Xeon), summing to 94 s.", "r²SCAN+SOC single point with band energies, 2 runs (12 atoms, 64 k-points): 28 s (bands at 6 k-points) and 33 s (bands at 4 k-points) on 4 vCPUs (Intel Xeon).", "Gaussian-process model of a hybrid's correction to the bands, 3 runs: 1 to 4 s each on 4 vCPUs (AMD EPYC), summing to 7 s.", "HSE06+SOC single point with band energies, 2 runs (12 atoms, 25 k-points, light settings): 56 s (bands at 12 k-points) and 1.7 min (bands at 18 k-points) on 16 vCPUs (Intel Xeon).", "r²SCAN+SOC single point with band energies, 2 runs (12 atoms, 64 k-points): 35 s (bands at 68 k-points) and 35 s (bands at 67 k-points) on 16 vCPUs (Intel Xeon).", "BoltzTraP2, band interpolation and Boltzmann transport, 3 runs (12 atoms, 10 bands): from 16 s (178 irreducible k-points) to 19 s (284 irreducible k-points) on 4 vCPUs (AMD EPYC), summing to 52 s.", "BoltzTraP2, band interpolation and search for valleys (12 atoms, 10 bands, 155 irreducible k-points): 4 s on 4 vCPUs (AMD EPYC).", "Together these used 94 vCPU-minutes."]}}